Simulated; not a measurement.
{"material": "amorphous SiO₂/largely crystalline HfO₂ with an oxide layer of 75% Eu and 25% Ga", "family": "dipole layers between amorphous silica and largely crystalline hafnia", "design": {"dopant": "Ga", "codopant": "Eu", "share": 75}, "added_cations_1e14_per_cm2": {"Eu": 5.44, "Ga": 1.81}, "method": "Learned potentials made this structure. NEP89 quenched the two films, and PET-MAD relaxed them, and then, with every mass set to 25 u, melted the middle of the stack at 5000 K, held it at 3200 K for 4.5 ps, cooled it to 1400 K in 9 ps and then to 100 K, and relaxed it. r²SCAN in VASP at 420 eV (PAW, Γ point, dipole correction) then relaxed it for up to 12 steps, towards 0.12 eV/Å. Atoms tagged 0 stayed where the potentials put them, and those tagged 2 moved as one body. A threshold shift is the vacuum step of a blank, which is the same stack with a layer of HfO₂, less this stack's. The learned potential is poor for open 4f shells, so it melted Y in place of Eu, and only the DFT relaxation tells the two apart. There Eu is trivalent, with its 4f electrons held in the core, so their levels are left out of the gap. Our DFT code has no PAW file of Eu, Gd or Yb with 4f in the core, so VASP calculated these cells. The undoped ones are our DFT code's.", "check_against_measurements": "This method missed its check: for six elements, differences between mean shifts were 0.32 V off, where 0.25 was allowed and predicting no change gives 0.44. That supports a large change's direction, and not its size. The other quantities are unchecked. No measured shift was compared for Eu. No measured shift was compared for Ga.", "limits": "There is no silicon channel, gate metal or fixed charge, and the layer was put at the interface by hand. The potentials have no explicit long-range electrostatics. PET-MAD's energies favour large dipoles more than r²SCAN's do, so it probably exaggerates differences between layers. The slab's free faces can set its gap. The melt's height is fixed by an assumed volume for each oxide, which the added thickness mostly repeats.", "note": "This is one small glass. Its step scatters from glass to glass by 0.6 to 1.2 V, depending on the layer, so only the mean of many is a prediction. A state's shares are of its weight inside VASP's PAW spheres, and another division would give other shares.", "zero_of_the_shifts": "The blank only adds HfO₂ to HfO₂, which should shift nothing, yet its vacuum step lies 0.26 ± 0.05 V from that of the stack with no layer, for an unknown cause. So the zero of these shifts is unsure by about that much, and those from the blank were mostly more negative than the measured ones.", "threshold_shift_of_all_cells_V": {"mean": -0.338, "standard_error": 0.074, "cells": 128, "mean_from_the_stack_with_no_layer": -0.073}, "r2SCAN": {"vacuum_step_hafnia_less_silica_eV": -1.783, "slab_gap_eV": 3.719, "highest_filled_state_shares": {"O": 0.82, "Si": 0.01, "Hf": 0.0, "Eu": 0.17, "Ga": 0.0}, "lowest_empty_state_shares": {"O": 0.15, "Si": 0.0, "Hf": 0.84, "Eu": 0.0, "Ga": 0.01}, "threshold_shift_V": 0.867, "largest_force_left_eV_per_angstrom": 0.11, "dopants": {"Eu": {"effective_coordination_number": 5.57, "oxygen_bond_angstrom": 2.329, "share_of_its_oxygens_on_Si": 0.44, "share_of_its_oxygens_on_Hf": 0.64}, "Ga": {"effective_coordination_number": 3.93, "oxygen_bond_angstrom": 1.859, "share_of_its_oxygens_on_Si": 0.0, "share_of_its_oxygens_on_Hf": 1.0}}, "Si_O_Si_bridges": 43, "oxygens_on_one_Si": 10, "O_O_bonds": 0}, "structure_from_the_learned_potentials": {"cell_angstrom": [10.5, 10.5, 30.0], "elements": "O O O O O O O O O O Si O O Si O Si O Si Si Si O O Si O Si Si O O O O O O O O O Si Si Si Si O O O O Si Si Si Si O O O O O O Si O Si Si Si O Si Si O O O Si O O O O O O O O O Hf O O Hf O O O O Hf Hf O Hf Hf O O O O O O O Hf Hf Hf O O O Hf O O O O Hf O O O O O Hf Hf O O O O Hf O O O Hf Hf O O Hf Hf O O O Hf O Hf O O Hf Hf O Hf O Hf O O O O O O Eu Eu O Eu O Eu Eu Ga O O O O O O Ga Eu O", "tags": "11111101011001100110110011000111111010000000110010101101010001010100000021221212222211112112111112211221111222121222221121212211222221111121221111111111111111111111", "positions_angstrom": [[1.514, 5.245, 11.804], [5.031, 9.214, 13.215], [9.269, 10.299, 11.258], [1.262, 0.416, 10.43], [9.654, 4.363, 11.497], [10.307, 0.25, 17.232], [4.453, 9.65, 7.223], [9.496, 10.471, 13.981], [8.537, 1.467, 6.775], [9.147, 6.851, 11.278], [3.086, 5.545, 12.015], [7.376, 3.233, 5.462], [0.946, 4.693, 7.464], [8.772, 6.422, 15.479], [5.613, 0.149, 11.066], [6.876, 3.673, 9.385], [5.668, 2.308, 6.987], [5.589, 0.197, 12.699], [1.808, 1.946, 10.636], [7.638, 4.477, 6.503], [7.476, 4.793, 10.382], [6.98, 2.118, 9.891], [7.037, 1.801, 6.247], [3.736, 7.984, 9.282], [0.493, 4.094, 12.349], [10.33, 10.29, 10.009], [4.227, 7.091, 6.876], [0.634, 2.072, 7.055], [2.06, 8.692, 7.357], [0.213, 8.455, 12.876], [3.707, 4.444, 13.022], [3.789, 5.643, 10.542], [8.102, 8.572, 12.849], [0.89, 2.569, 11.889], [7.748, 5.153, 15.536], [10.15, 5.696, 7.487], [9.357, 7.531, 12.725], [1.544, 3.213, 7.793], [5.978, 0.838, 9.634], [6.539, 0.26, 5.87], [0.088, 8.867, 9.189], [5.784, 6.479, 8.852], [7.687, 3.846, 8.001], [4.573, 2.698, 8.113], [4.818, 7.656, 12.775], [4.7, 6.867, 9.993], [0.469, 8.68, 7.607], [9.09, 5.178, 6.362], [5.494, 7.438, 11.312], [5.279, 3.87, 9.027], [7.18, 0.473, 13.012], [10.352, 9.984, 6.831], [3.227, 1.951, 11.32], [8.516, 10.134, 12.692], [9.738, 0.863, 8.962], [0.487, 9.646, 14.004], [5.798, 6.813, 7.245], [8.977, 5.446, 10.496], [4.536, 1.378, 9.068], [9.944, 0.983, 7.361], [3.575, 8.362, 7.693], [3.302, 7.067, 12.642], [6.461, 5.6, 6.416], [10.035, 6.0, 16.448], [6.073, 9.755, 7.086], [6.452, 7.982, 20.601], [9.519, 5.755, 8.98], [6.605, 8.215, 6.934], [3.15, 3.108, 7.452], [6.627, 10.364, 8.502], [1.504, 2.949, 9.38], [10.481, 7.232, 7.09], [4.729, 1.289, 22.721], [0.477, 8.955, 15.476], [1.227, 8.01, 24.111], [1.224, 9.264, 22.528], [4.899, 0.414, 18.968], [6.476, 5.426, 23.01], [2.959, 5.178, 20.954], [1.229, 6.539, 22.723], [6.475, 4.051, 24.481], [8.223, 9.266, 22.528], [9.976, 5.428, 23.01], [4.729, 2.759, 24.112], [7.217, 1.59, 17.199], [2.827, 1.002, 19.164], [6.886, 1.076, 19.14], [2.902, 0.639, 17.171], [8.226, 6.542, 22.72], [1.576, 5.063, 18.556], [4.32, 7.822, 19.265], [1.23, 4.013, 22.531], [7.576, 4.698, 18.52], [6.619, 10.468, 20.894], [6.263, 6.582, 19.106], [1.642, 9.467, 17.032], [5.353, 8.188, 15.763], [2.978, 1.611, 24.538], [2.976, 4.052, 24.489], [9.735, 3.146, 16.92], [8.066, 3.89, 20.342], [9.972, 1.612, 24.538], [2.979, 6.863, 24.538], [6.487, 5.265, 20.841], [1.072, 2.244, 19.162], [7.702, 3.647, 16.819], [9.837, 10.396, 20.935], [6.476, 9.303, 24.486], [8.227, 1.294, 22.712], [4.727, 6.541, 22.719], [1.56, 9.926, 19.072], [9.974, 0.176, 23.011], [4.691, 4.075, 20.432], [6.475, 6.86, 24.537], [9.977, 6.862, 24.536], [4.733, 9.265, 22.526], [4.724, 4.014, 22.529], [2.976, 0.177, 23.01], [3.127, 10.388, 20.913], [8.164, 7.239, 18.957], [1.226, 1.289, 22.727], [1.461, 3.99, 20.235], [4.728, 8.01, 24.11], [5.833, 3.356, 16.044], [2.977, 9.303, 24.479], [8.227, 2.76, 24.107], [4.883, 9.343, 20.421], [6.28, 2.758, 20.191], [8.227, 4.018, 22.525], [6.481, 1.609, 24.535], [8.226, 8.011, 24.112], [9.975, 4.054, 24.482], [6.479, 0.174, 23.01], [4.608, 5.201, 18.823], [1.692, 0.154, 13.816], [3.238, 6.637, 17.854], [8.336, 8.852, 20.358], [1.474, 7.649, 17.962], [1.227, 2.762, 24.115], [3.248, 2.74, 20.148], [2.978, 5.424, 23.015], [9.972, 9.304, 24.483], [10.207, 7.879, 20.355], [8.693, 2.194, 19.437], [0.634, 3.962, 13.953], [2.925, 5.626, 16.172], [3.148, 2.948, 15.417], [4.853, 1.401, 16.008], [1.119, 4.28, 16.038], [3.484, 8.427, 16.477], [10.218, 6.447, 18.656], [9.31, 6.472, 13.93], [2.672, 2.093, 13.412], [8.401, 9.93, 16.396], [10.073, 1.789, 18.179], [6.118, 9.971, 15.959], [8.02, 7.822, 15.883], [5.365, 6.911, 14.141], [7.959, 9.907, 18.669], [9.985, 4.763, 20.492], [5.549, 6.838, 17.156], [0.805, 9.323, 20.622], [4.529, 4.751, 15.032], [4.78, 1.199, 13.692]]}, "structure_after_r2SCAN": {"cell_angstrom": [10.5, 10.5, 30.0], "elements": "O O O O O O O O O O Si O O Si O Si O Si Si Si O O Si O Si Si O O O O O O O O O Si Si Si Si O O O O Si Si Si Si O O O O O O Si O Si Si Si O Si Si O O O Si O O O O O O O O O Hf O O Hf O O O O Hf Hf O Hf Hf O O O O O O O Hf Hf Hf O O O Hf O O O O Hf O O O O O Hf Hf O O O O Hf O O O Hf Hf O O Hf Hf O O O Hf O Hf O O Hf Hf O Hf O Hf O O O O O O Eu Eu O Eu O Eu Eu Ga O O O O O O Ga Eu O", "tags": "11111101011001100110110011000111111010000000110010101101010001010100000021221212222211112112111112211221111222121222221121212211222221111121221111111111111111111111", "positions_angstrom": [[1.614, 5.229, 11.812], [5.203, 9.198, 13.246], [9.357, 10.303, 11.238], [1.328, 0.407, 10.38], [9.728, 4.403, 11.495], [10.704, 0.204, 17.113], [4.453, 9.65, 7.223], [9.69, 10.466, 13.913], [8.537, 1.467, 6.775], [9.136, 6.882, 11.197], [3.183, 5.542, 12.044], [7.376, 3.233, 5.462], [0.946, 4.693, 7.464], [8.854, 6.339, 15.299], [5.663, 0.128, 11.067], [6.876, 3.673, 9.385], [5.668, 2.308, 6.987], [5.723, 0.188, 12.689], [1.849, 1.941, 10.609], [7.638, 4.477, 6.503], [7.499, 4.769, 10.4], [6.977, 2.119, 9.893], [7.037, 1.801, 6.247], [3.736, 7.984, 9.282], [0.574, 4.078, 12.322], [10.384, 10.297, 9.981], [4.227, 7.091, 6.876], [0.634, 2.072, 7.055], [2.06, 8.692, 7.357], [0.329, 8.426, 12.771], [3.841, 4.44, 13.013], [3.856, 5.656, 10.562], [8.223, 8.595, 12.854], [0.914, 2.538, 11.851], [7.836, 5.047, 15.314], [10.15, 5.696, 7.487], [9.448, 7.534, 12.627], [1.544, 3.213, 7.793], [5.978, 0.838, 9.634], [6.539, 0.26, 5.87], [0.088, 8.867, 9.189], [5.784, 6.479, 8.852], [7.687, 3.846, 8.001], [4.573, 2.698, 8.113], [4.942, 7.656, 12.741], [4.72, 6.89, 9.986], [0.469, 8.68, 7.607], [9.09, 5.178, 6.362], [5.554, 7.507, 11.253], [5.279, 3.87, 9.027], [7.314, 0.498, 12.976], [10.352, 9.984, 6.831], [3.279, 1.983, 11.273], [8.643, 10.153, 12.671], [9.738, 0.863, 8.962], [0.645, 9.562, 13.933], [5.798, 6.813, 7.245], [8.993, 5.44, 10.485], [4.536, 1.378, 9.068], [9.944, 0.983, 7.361], [3.575, 8.362, 7.693], [3.42, 7.071, 12.674], [6.461, 5.6, 6.416], [10.1, 5.962, 16.281], [6.073, 9.755, 7.086], [6.803, 8.004, 20.43], [9.519, 5.755, 8.98], [6.605, 8.215, 6.934], [3.15, 3.108, 7.452], [6.627, 10.364, 8.502], [1.504, 2.949, 9.38], [10.481, 7.232, 7.09], [5.109, 1.268, 22.486], [0.583, 8.851, 15.401], [1.607, 7.989, 23.876], [1.604, 9.243, 22.293], [5.266, 0.452, 18.704], [6.856, 5.404, 22.776], [3.326, 5.145, 20.741], [1.609, 6.517, 22.488], [6.855, 4.03, 24.246], [8.603, 9.245, 22.293], [10.357, 5.406, 22.776], [5.109, 2.737, 23.878], [7.761, 1.542, 17.012], [3.15, 0.975, 18.969], [7.259, 1.091, 18.925], [3.141, 0.617, 17.007], [8.606, 6.52, 22.486], [1.914, 4.982, 18.355], [4.683, 7.852, 19.102], [1.61, 3.992, 22.296], [8.034, 4.722, 18.347], [6.982, 10.489, 20.674], [6.591, 6.611, 18.949], [1.958, 9.41, 16.832], [5.792, 8.162, 15.584], [3.359, 1.59, 24.303], [3.356, 4.031, 24.254], [10.09, 3.143, 16.843], [8.436, 3.873, 20.149], [10.352, 1.591, 24.303], [3.359, 6.841, 24.304], [6.853, 5.262, 20.632], [1.411, 2.173, 19.051], [8.061, 3.616, 16.683], [10.214, 10.383, 20.704], [6.856, 9.281, 24.251], [8.607, 1.273, 22.477], [5.107, 6.52, 22.484], [1.983, 9.818, 18.88], [10.354, 0.155, 22.777], [5.058, 4.064, 20.206], [6.856, 6.839, 24.303], [10.357, 6.841, 24.302], [5.113, 9.244, 22.291], [5.104, 3.992, 22.295], [3.356, 0.155, 22.776], [3.531, 10.419, 20.703], [8.452, 7.311, 18.714], [1.606, 1.268, 22.493], [1.839, 3.95, 20.03], [5.108, 7.989, 23.876], [6.11, 3.266, 16.229], [3.357, 9.282, 24.245], [8.607, 2.739, 23.872], [5.259, 9.38, 20.202], [6.647, 2.776, 19.939], [8.607, 3.997, 22.29], [6.861, 1.588, 24.3], [8.606, 7.99, 23.877], [10.355, 4.033, 24.247], [6.859, 0.152, 22.775], [4.967, 5.235, 18.654], [1.892, 0.032, 13.836], [3.632, 6.696, 17.652], [8.677, 8.853, 20.157], [1.799, 7.588, 17.728], [1.607, 2.741, 23.88], [3.637, 2.746, 19.847], [3.358, 5.403, 22.78], [10.352, 9.282, 24.248], [10.504, 7.839, 20.186], [9.054, 2.168, 19.322], [0.782, 3.901, 13.915], [3.334, 5.669, 16.016], [3.393, 2.984, 15.399], [5.11, 1.301, 15.999], [1.515, 4.278, 15.967], [3.859, 8.449, 16.32], [10.495, 6.366, 18.471], [9.431, 6.419, 13.775], [2.772, 2.086, 13.409], [8.758, 9.886, 16.241], [10.409, 1.738, 18.046], [6.464, 9.963, 15.823], [8.044, 7.732, 15.653], [5.626, 6.86, 13.996], [8.318, 9.922, 18.507], [10.356, 4.731, 20.336], [5.844, 6.836, 17.014], [1.151, 9.253, 20.396], [4.97, 4.703, 14.955], [4.926, 1.209, 13.656]]}, "run_times": ["melt and quench of 2 cells with the learned potential PET-MAD, 64 runs (164 atoms): 2,820 to 4,438 s each on 4 vCPUs (AMD EPYC, Intel Xeon).", "r²SCAN relaxation in VASP, 128 runs (164 atoms): 998 to 4,667 s each on 16 vCPUs (AMD EPYC, Intel Xeon).", "HSE06 single point in VASP, 4 runs (164 atoms): 1,735 to 1,908 s each on 16 vCPUs (AMD EPYC, Intel Xeon)."]}